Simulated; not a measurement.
{"formula": "K2SO4", "space_group": "Pnma", "property": "the elastic constants, and the bulk, shear and Young's moduli, in a hybrid", "method": {"name": "small strains in a hybrid, starting from the crystal as relaxed in B3LYP", "program": "dft", "run_in": "B3LYP", "as_run": ["The DFT code strained the relaxed crystal in B3LYP. Its stresses are corrected for a coarse k-mesh by runs of r²SCAN."], "in_general": "The crystal is strained slightly along each independent direction, in the hybrid that relaxed it and its own magnetic order. Each cell's atoms are relaxed on a coarse k-mesh, and r²SCAN's change of stress on a fine one corrects for that, except in a magnetic or correlated insulator, or where a strain nearly closes r²SCAN's gap. The moduli are Hill's means at 0 K. The DFT code relaxes the crystal and each strained cell's atoms, and gives the stresses. Our own scripts combine them and fit the constants."}, "notes": ["The DFT code strained the relaxed crystal in B3LYP. Its stresses are corrected for a coarse k-mesh by runs of r²SCAN."], "values": {"bulk_modulus_in_GPa": 27, "shear_modulus_in_GPa": 12, "Young's_modulus_in_GPa": 32}, "structure": {"cell": {"a": 7.567, "b": 5.895, "c": 10.24}, "sites": [["K", "4c", 0.0008, 0.25, 0.2056], ["K", "4c", 0.3233, 0.25, 0.9184], ["S", "4c", 0.2723, 0.25, 0.5829], ["O", "4c", 0.1928, 0.25, 0.4497], ["O", "4c", 0.4668, 0.25, 0.5739], ["O", "8d", 0.2116, 0.0441, 0.6538]], "relaxed_in": "B3LYP", "starting_structure": "a measured one from the Crystallography Open Database"}, "notes_on_the_results": {"notes": ["Elastic constants in GPa (atoms relaxed under strains of about 1%, x along a and y in the plane of a and b): C₁₁ = 48.4, C₁₂ = 15.7, C₁₃ = 15.4, C₂₂ = 44.2, C₂₃ = 18.8, C₃₃ = 46.9, C₄₄ = 5.3, C₅₅ = 15.8, C₆₆ = 17.0.", "A polycrystal, by Hill's mean: bulk modulus 26.6 GPa, shear modulus 12.4 GPa, Young's modulus 32.2 GPa, Poisson's ratio 0.30.", "Held at the hybrid's lattice and not its own, and with its atoms relaxed, r²SCAN gives a bulk modulus of 23.5 GPa and a shear modulus of 13.3 GPa."]}, "run_times": {"this_calculation": ["r²SCAN relaxation in a fixed cell for the elastic constants, 7 runs (28 atoms, 54 k-points): from 36 s to 1.7 min (both of those: 9 steps) on 16 vCPUs, summing to 6.5 min.", "B3LYP relaxation in a fixed cell for the elastic constants, 6 runs (28 atoms, 8 k-points): from 4.2 min (4 steps) to 11 min (8 steps) on 16 vCPUs, summing to 44 min.", "r²SCAN single point for the elastic constants, 6 runs (28 atoms, 8 k-points): 10 to 16 s each on 4 vCPUs, summing to 72 s.", "r²SCAN single point for the elastic constants, 6 runs (28 atoms, 54 k-points): 7 to 15 s each on 16 vCPUs, summing to 62 s.", "Together these used 14 vCPU-hours."]}}